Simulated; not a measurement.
{"formula": "Y4N2SeS2", "space_group": "C2/m", "property": "Seebeck coefficient against doping and temperature", "of": {"carriers": "holes"}, "method": {"name": "Boltzmann equation at a constant relaxation time, on HSE06's bands with spin–orbit coupling, as our own script fitted them to its levels and r²SCAN's", "program": "The DFT code and BoltzTraP2 26.3.1", "known_error": "In our only tests with gaps over 1 eV in r²SCAN, on three oxides and TiCoSb, whose gaps reach 2.2 eV, it fell short of all 14 measured coefficients, typically by a third."}, "notes": ["BoltzTraP2 interpolated the bands from 400 k-points that symmetry leaves distinct, and misses further points near the edges by about 1 meV.", "Each mass is that of one parabolic band with as many holes and the same conductivity or Seebeck coefficient.", "While one sign of carrier conducts, the coefficient depends on how the relaxation time changes with energy, and not on its length. The second set of values has scattering in proportion to the density of states, which in doped crystals missed measurements by more, nearly always falling short, and sometimes had the wrong sign.", "The highest power factor is sought among the dopings of 10¹⁷ to 10²¹ per cm³ that give the coefficient the carriers' own sign, and leave the Fermi level within 0.5 eV of the gap.", "Doping only moves the Fermi level in the static crystal's bands, which is crude at 10²¹ per cm³. Phonon drag and polarons are left out, and whether the crystal can be so doped or so heated isn't calculated.", "The remaining notes are on the crystal's structure and ground state.", "The gap in r²SCAN is typically 20 to 30% too narrow, by our tests."], "caution": "Some of these results are doubtful; see the notes after them.", "values": {"net_doping_per_cm3": [1e+18, 1e+19, 1e+20, 1e+21], "seebeck_coefficient_microvolt_per_K": {"300 K": [481, 286, 119, 27], "600 K": [579, 382, 196, 53], "900 K": [633, 436, 243, 78]}, "seebeck_coefficient_with_scattering_by_density_of_states_microvolt_per_K": {"300 K": [422, 230, 74, 18], "600 K": [517, 320, 140, 31], "900 K": [573, 376, 187, 41]}, "seebeck_coefficient_by_axis_microvolt_per_K": {"best conducting": {"300 K": [483, 288, 121, 27], "600 K": [581, 384, 198, 53], "900 K": [635, 437, 244, 77]}, "second": {"300 K": [479, 284, 118, 30], "600 K": [580, 383, 198, 58], "900 K": [636, 438, 246, 82]}, "third": {"300 K": [470, 275, 105, 12], "600 K": [553, 356, 166, 37], "900 K": [603, 405, 213, 90]}}, "conductivity_over_relaxation_time_1e18_per_ohm_m_s": {"300 K": [0.045, 0.45, 4.3, 32], "600 K": [0.041, 0.41, 4.0, 31], "900 K": [0.038, 0.38, 3.7, 29]}, "conductivity_over_relaxation_time_by_axis_1e18_per_ohm_m_s": {"best conducting": {"300 K": [0.1, 1.0, 9.6, 75], "600 K": [0.093, 0.93, 9.0, 72], "900 K": [0.086, 0.86, 8.4, 66]}, "second": {"300 K": [0.024, 0.24, 2.3, 18], "600 K": [0.022, 0.22, 2.1, 17], "900 K": [0.02, 0.2, 2.0, 16]}, "third": {"300 K": [0.011, 0.11, 0.93, 3.3], "600 K": [0.0086, 0.085, 0.76, 3.3], "900 K": [0.0068, 0.067, 0.62, 3.4]}}, "fermi_level_below_the_valence_band_top_eV": {"300 K": [-0.08, -0.02, 0.08, 0.32], "600 K": [-0.22, -0.1, 0.04, 0.31], "900 K": [-0.38, -0.2, -0.01, 0.3]}, "conductivity_mass_in_electron_masses": {"300 K": [0.63, 0.63, 0.66, 0.88], "600 K": [0.68, 0.68, 0.71, 0.92], "900 K": [0.75, 0.75, 0.77, 0.98]}, "seebeck_mass_in_electron_masses": {"300 K": [0.91, 0.91, 0.96, 0.91], "600 K": [0.97, 0.97, 1.0, 0.9], "900 K": [0.99, 0.99, 0.99, 0.91]}, "highest_power_factor_over_relaxation_time_1e10_W_per_m_K2_s": {"300 K": 6.0, "600 K": 17, "900 K": 26}, "doping_at_that_power_factor_per_cm3": {"300 K": 1e+20, "600 K": 2e+20, "900 K": 3e+20}, "seebeck_coefficient_at_that_power_factor_microvolt_per_K": {"300 K": 122, "600 K": 140, "900 K": 158}, "gap_of_these_bands_eV": 2.26}, "structure": {"cell": {"a": 12.991, "b": 3.854, "c": 10.015, "beta": 128.26}, "sites": [["Y", "4i", 0.2411, 0, 0.3551], ["Y", "4i", 0.4378, 0, 0.1547], ["N", "4i", 0.3563, 0, 0.6364], ["Se", "2a", 0, 0, 0], ["S", "4i", 0.1746, 0, 0.7822]], "relaxed_in": "r²SCAN", "starting_structure": "a calculated one, made by putting other elements into a structure from the Materials Project or the Crystallography Open Database and relaxing it with the learned potential PET-OMat"}, "ground_state": {"method": "r²SCAN", "program": "dft", "energy_above_hull_meV_per_atom": 19, "magnetic_order": "none"}, "notes_on_the_results": {"notes": ["The bands are r²SCAN's, corrected by a fit to HSE06's own levels at 53 k-points. Near the edges the fit misses a point that is left out of it by about 2 meV, on average.", "The bands have a gap of 2.26 eV, against a gap of 1.72 eV in r²SCAN with spin–orbit coupling.", "Within 0.3 eV of their top, the valence bands have maxima at the zone-boundary point k = (1, 0, −0.5) (one valley). Here k is in the reciprocal axes of the conventional cell. Valleys with a barrier of under 15 meV between them count as one.", "The values without an axis are for grains of all orientations side by side. In so low a symmetry the axes are the conductivity's principal ones, which are found anew at each doping and temperature. It can conduct under 5% as well along the third as it does at best, so the coefficient there is of little use."]}, "run_times": {"this_property": ["r²SCAN+SOC single point with band energies, 6 runs (9 atoms, 48 k-points): from 9 s (bands at 5 k-points) to 68 s (bands at 165 k-points) on 16 vCPUs (Intel Xeon), summing to 2.8 min.", "Gaussian-process model of a hybrid's correction to the bands, 3 runs: 1 s each on 4 vCPUs (Intel Xeon), summing to 3 s.", "HSE06+SOC single point with band energies, 2 runs (9 atoms, 24 k-points, light settings): 55 s (bands at 23 k-points) and 59 s (bands at 18 k-points) on 16 vCPUs (AMD EPYC).", "BoltzTraP2, band interpolation and Boltzmann transport (9 atoms, 6 bands, 400 irreducible k-points): 5 s on 4 vCPUs (Intel Xeon).", "BoltzTraP2, band interpolation and search for valleys (9 atoms, 6 bands, 400 irreducible k-points): 4 s on 4 vCPUs (Intel Xeon).", "Together these used 76 vCPU-minutes."]}}